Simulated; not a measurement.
{"formula": "Ag2HgGeTe3S", "space_group": "Cm", "property": "surface energy and band edges", "of": {"face": "(1 1 -1)", "terminations": ["Te, with Ge at 0.55 Å beneath it as cut", "Ag, with Te at 0.25 Å beneath it as cut"]}, "method": {"name": "r²SCAN+rVV10 on a slab, with HSE06 for the band edges that are marked so", "program": "dft", "known_error": "We haven't tested such a face's values against measurement."}, "notes": ["The cut breaks 4.7 Ag–Te (2.80 to 2.84 Å), 2.4 Ge–Te (2.61 Å) and 2.4 Hg–Te (2.80 Å) bonds per nm², for the two new faces together.", "The slab's two sides differ, so its energy and stress are their means, and any pair of numbers is in the order of the terminations.", "The slab is bare and stoichiometric. A learned potential (PET-OMat) chose its cut and starting positions, from which r²SCAN+rVV10 relaxed it, with its middle held. A reconstruction may have been missed.", "The values leave out spin–orbit coupling.", "The remaining notes are on the crystal's structure and ground state.", "r²SCAN+rVV10 puts Cu's and Ag's filled d levels too high, so such a compound's gap is typically 0.6 to 1.1 eV too narrow, and can close."], "caution": "Some of these results are doubtful; see the notes after them.", "structure": {"cell": {"a": 8.753, "b": 8.765, "c": 7.413, "beta": 125.43}, "sites": [["Ag", "4b", 0, 0.217, 0], ["Hg", "2a", 0.4256, 0, 0.5103], ["Ge", "2a", 0.9636, 0, 0.5453], ["Te", "2a", 0.3332, 0, 0.8138], ["Te", "4b", 0.3771, 0.2689, 0.2792], ["S", "2a", 0.8436, 0, 0.7389]], "relaxed_in": "r²SCAN+rVV10", "starting_structure": "a calculated one from the Open Quantum Materials Database", "slab": {"atoms": 32, "thickness_A": 22.0, "surface_cell": {"a": 6.19, "b": 7.46, "gamma": 114.1}}}, "values": {"mean_surface_energy_J_per_m2": 0.39, "ionisation_energy_eV": null, "electron_affinity_eV": null, "mean_tensile_surface_stress_averaged_over_directions_N_per_m": 0.7, "outer_atoms_move_out_from_slab_middle_A": [{"Te": -0.06}, {"Ag": -0.67}]}, "ground_state": {"method": "r²SCAN+rVV10", "program": "dft", "energy_above_hull_meV_per_atom": 37, "magnetic_order": "none"}, "notes_on_the_results": {"notes": ["Once relaxed, the slab seems to have an electric field inside, which tilts its levels from one face to the other. So its levels are unreliable, and aren't given as values.", "Relaxing moves Ge atoms by up to 1.0 Å, so the values are of a face that has rearranged, and may no longer end as it was cut."]}, "run_times": {"this_property": ["The learned potential PET-OMat, first guess at the structure, which DFT may not use (8 atoms): 13 s on 4 vCPUs (Intel Xeon).", "The learned potential PET-OMat, screening and relaxations of candidate slabs, 4 runs (at most 128 atoms): from 46 s (1 face) to 5.1 min (13 faces) on 16 vCPUs, summing to 8.1 min.", "r²SCAN+rVV10 single point, 29 runs: from 23 s (24 atoms, 9 k-points, cell with vacuum) to 5.9 min (64 atoms, 40 k-points, cell with vacuum) on 16 vCPUs (AMD EPYC), summing to 54 min.", "r²SCAN+rVV10 single point, 3 runs (8 atoms): from 22 s (128 k-points) to 28 s (140 k-points) on 4 vCPUs (AMD EPYC), summing to 76 s.", "r²SCAN+rVV10 relaxation in a fixed cell, 10 runs (cell with vacuum): from 50 s (24 atoms, 9 k-points, 7 steps) to 7.3 min (64 atoms, 18 k-points, 9 steps) on 16 vCPUs (AMD EPYC), summing to 28 min.", "r²SCAN+rVV10 single point with band energies, 4 runs (cell with vacuum): from 68 s (32 atoms, 20 k-points, bands at 20 k-points) to 6.9 min (64 atoms, 36 k-points, bands at 17 k-points) on 16 vCPUs (AMD EPYC), summing to 14 min.", "r²SCAN+rVV10 single point with band energies (8 atoms, 75 k-points, bands at 1 k-point): 18 s on 4 vCPUs (AMD EPYC).", "HSE06 single point with band energies (8 atoms, 75 k-points, bands at 3 k-points): 40 s on 16 vCPUs (AMD EPYC).", "HSE06 single point, 3 runs: from 1.7 min (8 atoms, 75 k-points) to 15 min (24 atoms, 9 k-points, cell with vacuum) on 16 vCPUs (AMD EPYC), summing to 28 min.", "HSE06 single point, 2 runs (48 atoms, cell with vacuum): 48 min (6 k-points) and 71 min (8 k-points) on 32 vCPUs (AMD EPYC).", "Together these used 98 vCPU-hours.", "These runs were for 6 cuts of its faces together."]}}